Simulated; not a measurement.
{"formula": "CsGeB3O7", "space_group": "Pna2_1", "property": "orbital make-up of the electronic states", "method": {"name": "r²SCAN, with Löwdin's projections of the states", "program": "our DFT code", "known_error": "In our tests on 61 crystals, our DFT code and VASP agreed within 0.05 eV on a centre and 1 point on a share nine times in ten, but another choice of orbitals often changes a share by 10 to 60% of itself, and typically moves a centre by 0.1 eV, or by 0.3 for an early metal's d and 0.7 for a metal's p."}, "notes": ["Our DFT code projects the states on free atoms' orbitals, made orthogonal by Löwdin's method, and our own script averages over energy, so counts and shares are approximate.", "A shell's centre is the mean energy of the middle 80% of its filled states, over all its element's atoms, and its marks are the means around their 10% and 90% points. Its count includes its share of the bonds, so a formally empty shell has one too.", "What a shell has below the lowest energy that is counted, as in the 2s bands of N, O and F, is left out, so its count can be short.", "Energies are from the valence-band top, and states are counted down to −12 eV, or −17 for Cs 5p and Ge 4s. A shell may have gaps between its marks, so its centre is a mean and needn't be a level. Weight in a distant band can pull a mark far out, and the centre too.", "The shares of the highest filled and the lowest empty state are means over any states that are degenerate with them. Those within 0.3 eV can differ, since a flatter band nearby can outweigh that state.", "The empty d shell of Cs isn't projected on, so the other atoms' shares take in part of that weight.", "These states are calculated without spin–orbit coupling, which would split Cs 5p.", "The remaining notes are on the crystal's structure and ground state.", "The gap in r²SCAN is typically 20 to 30% too narrow, by our tests."], "caution": "Some of these results are doubtful; see the notes after them.", "values": {"filled_shells": {"Cs 5p": {"electrons_per_atom": 6.0, "centre_eV": -5.54, "lower_mark_eV": -5.9, "upper_mark_eV": -4.5}, "Ge 4s": {"electrons_per_atom": 0.6, "centre_eV": -7.88, "lower_mark_eV": -9.1, "upper_mark_eV": -4.2}, "Ge 4p": {"electrons_per_atom": 1.0, "centre_eV": -4.53, "lower_mark_eV": -7.1, "upper_mark_eV": -1.7}, "B 2p": {"electrons_per_atom": 1.1, "centre_eV": -4.84, "lower_mark_eV": -7.1, "upper_mark_eV": -2.2}, "O 2p": {"electrons_per_atom": 5.0, "centre_eV": -2.75, "lower_mark_eV": -7.0, "upper_mark_eV": -0.5}}, "shares_within_0.3_eV_of_the_valence_band_top_percent": {"O 2p": 96, "B 2p": 1, "Ge 4p": 1, "the rest": 2}, "shares_within_0.3_eV_of_the_conduction_band_bottom_percent": {"Ge 4s": 18, "O 2p": 11, "B 2p": 1, "Ge 4p": 1, "the rest": 68}, "shares_of_the_highest_filled_state_percent": {"O 2p": 98, "B 2p": 1, "the rest": 1}, "shares_of_the_lowest_empty_state_percent": {"Ge 4s": 16, "O 2p": 9, "Ge 4p": 1, "B 2p": 1, "the rest": 74}}, "structure": {"cell": {"a": 9.58, "b": 9.855, "c": 7.018}, "sites": [["Cs", "4a", 0.0035, 0.1723, 0], ["Ge", "4a", 0.2275, 0.3891, 0.4876], ["B", "4a", 0.0411, 0.718, 0.9531], ["B", "4a", 0.1517, 0.5644, 0.1919], ["B", "4a", 0.1733, 0.509, 0.8612], ["O", "4a", 0.0744, 0.6741, 0.1477], ["O", "4a", 0.0932, 0.6159, 0.8129], ["O", "4a", 0.1043, 0.8507, 0.9147], ["O", "4a", 0.1095, 0.2625, 0.4307], ["O", "4a", 0.1856, 0.5459, 0.3802], ["O", "4a", 0.1997, 0.4767, 0.0523], ["O", "4a", 0.2356, 0.4222, 0.7346]], "relaxed_in": "r²SCAN", "starting_structure": "a measured one from the Crystallography Open Database"}, "ground_state": {"method": "r²SCAN", "program": "our DFT code", "energy_above_hull_meV_per_atom": 0, "magnetic_order": "none"}, "notes_on_the_results": {"notes": ["The highest energy at which Cs 5p holds most of the states is −5.37 eV, with no empty range between that and the next filled states.", "The rest of the states lies in shells that aren't named, such as most elements' outer s, or in no orbital, as between the atoms. At the conduction-band bottom it is so large that the named shells are a poor description. Most metals' empty p shells aren't projected on, so their neighbours' counts and shares take in part of that weight."]}, "run_times": {"this_property": ["Our DFT code, r²SCAN single point with density of states (48 atoms, 36 k-points, 288-point k-mesh for the density of states): 3.7 min on 16 vCPUs (AMD EPYC)."]}}